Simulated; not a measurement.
{"kind": "a ferroelectric domain wall's energy and its barrier to moving", "material": "HfO₂", "phase": "the polar orthorhombic phase (Pca2₁), with its long axis a, its polar and spacer layers of oxygen stacked along b, and its polar axis c. Its non-polar parent is taken as the cubic fluorite", "condition": "a bulk crystal strained across its polar axis, by +1% in both directions, with c relaxed, as in a film", "wall": "180° wall on (100), with the tetragonal pattern reversed and the polar layers in register", "domains": "B is A under the operation (a,b,−c) about a cation's site of the cubic fluorite. The tetragonal pattern is the oxygen columns' alternating shift along a.", "route": "As the wall moves, the threefold oxygens pass through the cations' plane, into the next tetrahedron along c.", "method": "Plane-wave PAW DFT at 0 K, with no applied field and no zero-point energy, in our DFT code, whose builds are named with the runs below. The main method is r²SCAN+rVV10, on whose forces the structures were relaxed. The periodic cell has 120 sites and two walls, and is 53 Å long. Its first two vectors are the single domain's, and its third was free, under that domain's own stress, so that the energies are enthalpies. The two domains were joined at a plane and relaxed, from 1 start. The learned potential PET-MAD then relaxed 15 shaken or shifted copies of one wall, and DFT tried 1 of the other forms that it found. The step is a climbing elastic band of 7 images, on which one wall moves by 2.64 Å to its next like place, everywhere at once. PET-MAD relaxed 4 starting paths, and DFT 1 of them, with steps that the potential proposed. For those starts and steps, a rough term for long-range electric fields was added to the potential. All that was done again in r²SCAN and PBEsol, each from its own relaxed crystal. The values in LDA and HSE06 are single points on the main method's structures, stretched to each one's own lattice, which tend to agree better than separate relaxations would. Our DFT code's energies are on a 4×4×1 k-mesh through Γ, where the relaxations had it shifted, at a cutoff of 540 eV (510 in HSE06). Its search for lower electronic states was on for each of those points, which were closed shells, without spin. A real wall moves far more easily, by small nuclei and with the help of heat.", "numerical_checks": "In a few early wurtzites and PbTiO₃, VASP's wall energies and barriers on the same structures lay within 3% of these. In 19 walls a search three times as wide changed no energy by over 0.1%, and lowered no barrier by over 3.4 mJ/m² (7%). In short cells of 17 wurtzites and PbTiO₃ the RPA's wall energies lay 3 to 14% over r²SCAN's, and its barriers within 9%. In AgI, CuI and CuBr its energies were 25 to 290% higher, and its barriers up to 41%. In nine fluorites its energies lay within 3%, but for the Pbca wall's, which were about 10 mJ/m² (35 to 71%) lower, and its barriers were up to 54% higher. In longer cells GaN's values moved by under 1%, and the energy and barrier of PbTiO₃'s 90° wall by 1.5 and 11%.", "series": ["The 180° wall on (100), with the tetragonal pattern reversed and the polar layers in register, moving so that the threefold oxygens pass through the cations' plane, into the next tetrahedron along c, in bulk HfO₂ that is strained across its polar axis, changing the biaxial strain"], "lab_check": "No measured wall energy, barrier or binding energy was found for HfO₂ or ZrO₂, so these values are unchecked. Of the first twelve 180° walls calculated in Hf₀.₅Zr₀.₅O₂, the main method's lowest is the one that is locally Pbca, which is the one that has been imaged (PMC8814215). That is a weak test, since earlier calculations agree. A preprint's line scans find more La at two of HfO₂'s walls than in the domains (arXiv:2603.15041), and our mark, set beforehand, was that La paired with a vacancy binds by over 0.05 eV at more than half of the walls. It does so at four of the six that were calculated, one of them by only 0.07 eV, and the other two give no binding, since the vacancy hops. That too is weak, as it tests only a sign, and our rule for telling a hop was settled after those runs.", "wall_energy_mJ_per_m2": {"r²SCAN+rVV10": 306.9, "r²SCAN": 334.9, "PBEsol": 304.1, "LDA": 292.5, "HSE06": 358.3}, "energy_of_the_higher_form_that_the_plain_join_relaxed_to_mJ_per_m2": {"r²SCAN+rVV10": 314.8, "LDA": 304.2, "HSE06": 356.9}, "barrier_to_one_step_mJ_per_m2": {"r²SCAN+rVV10": 25.3, "r²SCAN": 22.2, "PBEsol": 21.6, "LDA": 33.6, "HSE06": 23.8}, "agreement": "The methods agree on the sign of the wall's energy, and span 18% of the largest value. The methods agree on the sign of the barrier, and span 36% of the largest value.", "frame": "The wall lies in the xy plane, with the domain A above it and B below, and a step moves it upwards, so that B grows. From the non-polar parent, A's cations are shifted against its anions towards +x, and B's towards −x, and at a 90° wall both towards +z as well. A row is a line of atoms along x.", "in_r²SCAN+rVV10": {"single_domain": {"lattice_Å": {"a": 5.284, "b": 5.068, "c": 5.013}, "tensile_stress_GPa": {"a": 4.7, "b": 4.8, "c": 0.0}, "change_of_polarisation_as_the_wall_passes_by_Berry_phases_µC_per_cm2": 138.1}, "expansion_across_the_wall_pm": -7, "offset_of_A's_cation_lattice_from_B's_along_x_and_y_pm": [-22, 0], "rows_across_the_wall": {"columns": "element, height above the wall (Å), shift along x (Å) from the middle of its four cations in the cubic parent", "rows": ["O -7.9 0.566", "O -7.9 -0.003", "O -5.3 0.578", "O -5.3 -0.004", "O -2.6 0.641", "O -2.6 -0.017", "O 0.0 1.253", "O 0.0 0.000", "O 2.6 -0.641", "O 2.6 0.016", "O 5.3 -0.578", "O 5.3 0.004", "O 7.9 -0.566", "O 7.9 0.003"]}, "bonds_and_charges": {"about": "An ion's neighbours are the counter-ions within 1.27 times the mean of its three shortest bonds.", "in_a_domain": {"Hf": {"ions_by_number_of_neighbours": {"7": 4}, "shortest_mean_longest_bond_Å": [2.038, 2.153, 2.258], "least_and_most_Bader_charge": [2.74, 2.74]}, "O": {"least_and_most_Bader_charge": [-1.37, -1.36]}}, "within_2.9_Å_of_the_wall": {"O": {"least_and_most_Bader_charge": [-1.38, -1.35]}, "Hf": {"ions_by_number_of_neighbours": {"7": 4}, "shortest_mean_longest_bond_Å": [2.024, 2.163, 2.32], "least_and_most_Bader_charge": [2.73, 2.73]}}, "the_same_at_the_top_of_the_step": {"Hf": {"ions_by_number_of_neighbours": {"6": 1, "7": 3}, "shortest_mean_longest_bond_Å": [2.009, 2.153, 2.288], "least_and_most_Bader_charge": [2.72, 2.73]}, "O": {"least_and_most_Bader_charge": [-1.38, -1.35]}}}, "step": {"wall's_area_in_the_cell_Å2": 25.4, "images'_energies_meV": [0, 16, 40, 30, 21, 29, 40, 15, 0], "share_of_the_step's_dipole_by_formal_charges": [0.0, 0.12, 0.28, 0.41, 0.51, 0.61, 0.72, 0.9, 1.0], "furthest_move": "O, by 0.71 Å", "order": "The cell's 2 moving rows go partly out of step.", "field_that_would_tilt_every_image_below_the_start_to_first_order_MV_per_cm": 2.4}}, "in_r²SCAN": {"lattice_Å": {"a": 5.299, "b": 5.08, "c": 5.03}, "tensile_stress_GPa": {"a": 4.4, "b": 4.7, "c": 0.0}, "change_of_polarisation_as_the_wall_passes_by_Berry_phases_µC_per_cm2": 141.5}, "in_PBEsol": {"lattice_Å": {"a": 5.28, "b": 5.068, "c": 5.011}, "tensile_stress_GPa": {"a": 4.4, "b": 4.6, "c": 0.0}, "change_of_polarisation_as_the_wall_passes_by_Berry_phases_µC_per_cm2": 137.5}, "band_edges": {"about": "On the k-mesh, with the potentials lined up in the middles of the domains.", "r²SCAN+rVV10": {"gap_of_a_single_domain_eV": 4.968, "gap_of_the_cell_with_walls_eV": 4.649, "shifts_of_its_valence_and_conduction_edges_eV": [0.25, -0.07]}, "HSE06": {"gap_of_a_single_domain_eV": 6.094, "gap_of_the_cell_with_walls_eV": 5.774, "shifts_of_its_valence_and_conduction_edges_eV": [0.25, -0.07]}}, "structure_in_r²SCAN+rVV10": {"about": "The atoms within 5.5 Å of the plane where the domains were joined, in Å.", "cell": [[5.013, 0.0, 0.0], [0.0, 5.068, 0.0], [-0.079, -0.099, 52.708]], "atoms": ["Hf 0.105 -0.079 -5.079", "Hf 2.606 2.627 -5.423", "O 1.353 3.607 -3.852", "O 3.860 3.616 -4.024", "O -0.565 0.902 -3.282", "O 1.929 0.908 -4.559", "Hf 0.110 2.631 -2.442", "Hf 2.608 -0.083 -2.785", "O 1.343 4.034 -1.248", "O 3.851 3.983 -1.376", "O -0.468 1.685 -0.594", "O 1.964 1.667 -1.945", "Hf 0.126 -0.101 0.176", "Hf 2.597 2.615 -0.158", "O 1.245 3.397 1.322", "O 3.751 3.726 1.322", "O 0.251 0.766 2.063", "O 2.238 0.765 0.581", "Hf -0.108 2.615 2.803", "Hf 2.364 -0.102 2.468", "O 1.145 4.034 3.893", "O 3.651 3.983 4.021", "O 0.525 1.667 4.590", "O 2.957 1.685 3.239", "Hf -0.119 -0.083 5.430", "Hf 2.378 2.631 5.086"]}, "run_times": ["r²SCAN+rVV10 relaxation of the unit cell in our DFT code, with starts or steps proposed by the learned potential PET-MAD, and its Berry phases, 2 runs (12 atoms): 72 to 73 s each on 8 vCPUs (AMD EPYC).", "r²SCAN+rVV10 relaxations and elastic bands of a clean wall in our DFT code, with starts or steps proposed by the learned potential PET-MAD and a rough term for long-range fields (120 atoms): 2,654 s on 16 vCPUs (AMD EPYC).", "r²SCAN+rVV10 single points in our DFT code, with a search for lower electronic states (120 atoms): 1,253 s on 16 vCPUs (AMD EPYC).", "LDA relaxation of the unit cell in our DFT code, with starts or steps proposed by the learned potential PET-MAD, and its Berry phases, 2 runs (12 atoms): 55 to 124 s each on 8 vCPUs (AMD EPYC).", "LDA single points in our DFT code, with a search for lower electronic states (120 atoms): 379 s on 16 vCPUs (AMD EPYC).", "HSE06 relaxation of the unit cell in our DFT code, with starts or steps proposed by the learned potential PET-MAD, 2 runs (12 atoms): 63 to 126 s each on 8 vCPUs (AMD EPYC).", "HSE06 single points in our DFT code, with a search for lower electronic states (120 atoms): 185 s on one H200.", "r²SCAN relaxation of the unit cell in our DFT code, with starts or steps proposed by the learned potential PET-MAD, and its Berry phases, 2 runs (12 atoms): 61 to 86 s each on 8 vCPUs (AMD EPYC).", "r²SCAN relaxations and elastic bands of a clean wall in our DFT code, with starts or steps proposed by the learned potential PET-MAD and a rough term for long-range fields (120 atoms): 2,985 s on 16 vCPUs (Intel Xeon).", "r²SCAN single points in our DFT code, with a search for lower electronic states (120 atoms): 922 s on 16 vCPUs (AMD EPYC).", "PBEsol relaxation of the unit cell in our DFT code, with starts or steps proposed by the learned potential PET-MAD, and its Berry phases, 2 runs (12 atoms): 63 to 69 s each on 8 vCPUs (AMD EPYC).", "PBEsol relaxations and elastic bands of a clean wall in our DFT code, with starts or steps proposed by the learned potential PET-MAD and a rough term for long-range fields (120 atoms): 2,952 s on 16 vCPUs (AMD EPYC).", "PBEsol single points in our DFT code, with a search for lower electronic states (120 atoms): 251 s on 16 vCPUs (AMD EPYC)."]}